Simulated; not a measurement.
{"formula": "Sn4GeSe5", "space_group": "I4", "property": "Bader charges", "method": {"name": "r²SCAN+rVV10, with Bader's analysis of the density", "program": "our DFT code", "known_error": "In our tests on over 100 crystals, our DFT code's and VASP's mean charges of an element differed by 0.01 e in the median, and by about 0.3 e at most, in perchlorates, where our DFT code's match a calculation with all the electrons."}, "notes": ["A Bader charge is not an oxidation state: in a salt it's usually smaller, and in an alloy it also counts how the atoms share the space.", "Our own script averages the atoms' charges, and gives any maximum of the density on a bond between two like atoms of a non-metal or metalloid to those atoms.", "The values leave out spin–orbit coupling.", "The remaining notes are on the crystal's structure and ground state.", "With spin–orbit coupling a gap in r²SCAN+rVV10 is usually too narrow, so it needn't be nearer the real one than the gap without."], "caution": "The crystal's structure or ground state is in some doubt; see the notes after the results.", "values": {"mean_charges_e": {"Sn": 0.91, "Ge": 0.69, "Se": -0.87}, "mean_basin_volumes_Å3": {"Sn": 23.5, "Ge": 19.9, "Se": 29.6}}, "structure": {"cell": {"a": 9.36, "c": 5.984}, "sites": [["Sn", "8c", 0.1005, 0.3005, 0], ["Ge", "2a", 0, 0, 0.4804], ["Se", "2a", 0, 0, 0.0498], ["Se", "8c", 0.099, 0.2902, 0.525]], "relaxed_in": "r²SCAN+rVV10", "starting_structure": "a calculated one from the Alexandria database"}, "ground_state": {"method": "r²SCAN+rVV10", "program": "our DFT code", "energy_above_hull_meV_per_atom": 54, "magnetic_order": "none"}, "notes_on_the_results": {"notes": ["The remaining notes are on the crystal's structure and ground state.", "In r²SCAN+rVV10, a gap as narrow as this crystal's is often half the real one, or less."]}, "run_times": {"this_property": ["Our DFT code, r²SCAN+rVV10 single point with Bader charges (10 atoms, 160 k-points): 46 s on 4 vCPUs (AMD EPYC)."]}}